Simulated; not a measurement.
{"formula": "GdYAgIn", "space_group": "F-43m", "property": "relaxed structure and formation energy", "method": {"name": "r²SCAN", "program": "dft", "known_error": "On alloys and other crystals with few anions or none in our tests, it missed measured formation enthalpies by 0.05 eV per atom and volumes by 1.5% on average. Its competing phases and elements may have used any of our builds. Put on one zero, their energies agreed within 0.13 meV per atom in nine of ten, but about one magnetic run in fifty ended in another state."}, "notes": ["A learned potential took the relaxation's first steps, and DFT finished it. No distortion of lower symmetry was looked for, except any that an order of spins or orbitals brings, so the crystal may be unstable against one.", "The hull is built from a list of measured and predicted phases of these elements, in the same method. Most of those were relaxed by a learned potential and then loosely by DFT, which in a few left the potential's cell as it was.", "In our tests the cohesive energies of 22 transition metals missed by 0.4 eV per atom on average, and a compound carries its elements' errors in proportion.", "The states at the Fermi level are averaged over about 0.1 eV.", "Our list of phases has no other structure of this formula, so none was compared.", "r²SCAN can choose the wrong magnetic order in a metal."], "caution": "Some of these results are doubtful; see the notes after them.", "values": {"formation_energy_eV_per_atom": -0.461, "energy_above_hull_meV_per_atom": 5, "cohesive_energy_eV_per_atom": 3.81, "band_gap_eV": 0.0, "states_at_fermi_level_per_eV_per_atom": 0.5, "unenhanced_sommerfeld_coefficient_mJ_per_K2_per_mol_of_atoms": 1.17, "density_g_per_cm3": 7.55, "volume_Å3_per_atom": 25.76, "magnetic_order": "antiferromagnetic", "kind_of_order_is_decided_in_this_method": true, "net_moment_μB_per_formula_unit": 0.0, "dimensions_of_bonding": 3, "is_polar": false, "nearest_neighbours_Å": {"Gd–Ag": 3.22, "Gd–In": 3.22, "Y–Ag": 3.22}, "neighbours": {"Gd": "4 Ag at 3.22 Å, 4 In at 3.22 Å and 6 Y at 3.72 Å", "Y": "4 Ag at 3.22 Å, 4 In at 3.22 Å and 6 Gd at 3.72 Å", "Ag": "4 Y at 3.22 Å, 4 Gd at 3.22 Å and 6 In at 3.72 Å", "In": "4 Gd at 3.22 Å, 4 Y at 3.22 Å and 6 Ag at 3.72 Å"}, "lowest_mixture_of_other_formulas": [{"formula": "YAg", "space_group": "Pm-3m", "share_of_atoms": 0.5, "formation_energy_eV_per_atom": -0.323, "structure_is_from": "the Materials Project"}, {"formula": "GdIn", "space_group": "P4/mmm", "share_of_atoms": 0.5, "formation_energy_eV_per_atom": -0.611, "structure_is_from": "the Materials Project"}], "energy_above_that_mixture_meV_per_atom": 5}, "structure": {"cell": {"a": 7.442}, "sites": [["Gd", "4a", 0, 0, 0], ["Y", "4b", 0.5, 0.5, 0.5], ["Ag", "4c", 0.25, 0.25, 0.25], ["In", "4d", 0.75, 0.75, 0.75]], "relaxed_in": "r²SCAN", "before_relaxation": {"source": "a calculated one from the Alexandria database", "space_group": "F-43m", "cell": {"a": 7.462}, "sites": [["Gd", "4a", 0, 0, 0], ["Y", "4b", 0.5, 0.5, 0.5], ["Ag", "4c", 0.25, 0.25, 0.25], ["In", "4d", 0.75, 0.75, 0.75]]}}, "notes_on_the_results": {"notes": ["The formation energy is relative to ferromagnetic hcp Gd, hcp Y (ferromagnetic in r²SCAN, unlike the real metal; the moments lower that metal by about 40 meV per Y atom), fcc Ag and tetragonal In.", "In its magnetic order, a distortion strains the crystal by up to 0.9%, which is averaged out in the structure that is given."]}, "run_times": {"relaxation_and_ground_state": ["The learned potential PET-OMat, first guess at the structure, which DFT may not use (4 atoms): 9 s on 4 vCPUs (AMD EPYC).", "r²SCAN single point, 7 runs (spin-polarised): from 8 s (4 atoms, 7×7×7 k-mesh, light settings) to 28 s (8 atoms, 256 k-points, light settings) on 4 vCPUs (Intel Xeon), summing to 1.9 min.", "r²SCAN single point, 2 runs (spin-polarised): 20 s (8 atoms, 1,372 k-points) and 22 s (16 atoms, 128 k-points, light settings) on 16 vCPUs.", "r²SCAN relaxation (4 atoms, 7×7×7 k-mesh, spin-polarised, 3 steps): 15 s on 4 vCPUs (Intel Xeon).", "r²SCAN relaxation, 3 runs (spin-polarised): from 14 s (4 atoms, 13×13×13 k-mesh, 3 steps) to 21 s (4 atoms, 14×14×14 k-mesh, 3 steps) on 16 vCPUs (Intel Xeon), summing to 56 s.", "r²SCAN single point with band energies (8 atoms, 1,372 k-points, bands at 123 k-points, spin-polarised): 53 s on 16 vCPUs (Intel Xeon).", "Together these used 49 vCPU-minutes."]}}